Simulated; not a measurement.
{"formula": "Hf3Ni2Cu3", "space_group": "P-62m", "property": "electric field gradients and quadrupole couplings", "method": {"name": "r²SCAN", "program": "our DFT code", "known_error": "In our tests on 74 crystals, 83 quadrupole couplings of various elements lay typically 10% from the measured ones, and within 25% four times in five, though small ones can be far off."}, "notes": ["The gradients are for atoms at rest. Vzz is the tensor's principal value of largest size. A coupling is the size of eQVzz/h, for the isotope's tabulated quadrupole moment Q (Stone, IAEA, INDC(NDS)-0833, 2021).", "Spin–orbit coupling is left out, which can move the gradients at and beside Hf. In our tests it moved some heavy elements' by next to nothing, and Bi's in Bi₂Se₃ by over half.", "The gradient at Ni is less sure than the known error says. In our repeats of gradients over 0.3 × 10²¹ V/m² that passed our other checks, our DFT code's and VASP's sizes differed by over a quarter at 17 of 48 sites of Ni and 12 of 44 of Ir, against 4% of all others."], "caution": "Some of these results are doubtful; see the notes after them.", "structure": {"cell": {"a": 6.577, "c": 3.276}, "sites": [["Hf", "3f", 0.4035, 0, 0], ["Ni", "2d", "1/3", "2/3", 0.5], ["Cu", "3g", 0.7692, 0, 0.5]], "relaxed_in": "r²SCAN", "starting_structure": "a calculated one from the Alexandria database"}, "values": {"sites": {"Hf": {"Vzz_1e21_V_per_m2": 15.6, "asymmetry": 0.45, "isotope": "177Hf", "quadrupole_coupling_size_MHz": 1274, "highest_NQR_line_MHz": 267}, "Ni": {"Vzz_1e21_V_per_m2": 6.01, "asymmetry": 0.0, "isotope": "61Ni", "quadrupole_coupling_size_MHz": 23.6, "highest_NQR_line_MHz": 11.8}, "Cu": {"Vzz_1e21_V_per_m2": 5.12, "asymmetry": 0.23, "Vzz_axis": "along c", "isotope": "63Cu", "quadrupole_coupling_size_MHz": 27.2, "highest_NQR_line_MHz": 13.7}}}, "ground_state": {"method": "r²SCAN", "program": "our DFT code", "energy_above_hull_meV_per_atom": 61, "magnetic_order": "none"}, "notes_on_the_results": {"notes": ["By Löwdin's projections, Cu's d orbitals hold 9.68 electrons, and dxy + dx²−y² − (dxz + dyz)/2 − dz² is −0.02, with z along the axis of Vzz. These counts move charge from anions to cations, so they compare only between sites with like neighbours, and to about 0.03 electron. A positive imbalance makes Vzz more positive, but uneven p orbitals, which aren't counted, often outweigh it.", "At Hf and Ni, a coarser mesh of k-points may change the gradient by up to a quarter, or by 0.04 × 10²¹ V/m² where it is small."]}, "run_times": {"this_property": ["Our DFT code, r²SCAN single point with electric field gradients (8 atoms, 4,225 k-points): 39 s on 16 vCPUs (AMD EPYC).", "Our DFT code, r²SCAN single point with electric field gradients (8 atoms, 1,900 k-points): 74 s on 4 vCPUs (AMD EPYC).", "Our DFT code, r²SCAN single point (8 atoms, 960 k-points): 59 s on 4 vCPUs (AMD EPYC).", "Together these used 19 vCPU-minutes."]}}